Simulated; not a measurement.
{"material": "amorphous Sr₀.₈Dy₀.₂O₁.₁ on GaN", "family": "amorphous insulators on GaN and silicon carbide", "design": {"channel": "GaN", "host": "Sr", "guest": "Dy", "share": 0.2, "nitrogen": 0}, "what": "one periodic stack of partly crystallised Sr₀.₈Dy₀.₂O₁.₁ and GaN(0001), with two interfaces", "formula": "Dy10Ga120Sr40H18N120O64", "method": "Quenched from the melt with the learned potential PET-MAD, and partly relaxed in r²SCAN (our DFT code) with the channel's inner planes held. The barriers use this stack's line-up, HSE06 edges for the channel, and dielectric-dependent PBE0 edges for the vibrating glass. The channel is two mirrored halves, whose backs are capped with hydrogen and face each other across a gap.", "check_against_measurements": {"summary": "Barriers for holes were compared with 18 photoemission values from three groups, mostly of simple oxides on GaN. A change of insulator within one group's values was 0.63 eV off, against 1.03 eV for predicting no change, but among the metal oxides alone it was hardly better than predicting no change. Barriers for electrons failed the same check (1.6 eV off, no better than no change), and oxynitrides, the interface's own dipole and the other properties are unchecked.", "properties": {"barrier for holes": {"bar": "missed, with an error in a change of 0.63 eV, where 0.5 was allowed and predicting no change gives 1.03", "least_change_taken_as_resolved": "0.65 eV"}}, "failed": {"barrier for electrons": "an error in a change of 1.63 eV, against a bar of 0.50 and 1.60 for predicting no change"}}, "known_limit": "Against 12 measured cases on GaN and SiC, ten of this method's conduction edges were within about 0.8 eV, as often high as low. MgO's was about 3 eV too low, and that of an oxide of Al and Ti 1.5 eV too high. So a change in the barrier for electrons between insulators was no better than predicting none. Where our DFT code holds a lanthanide's 4f shell in the core, it uses pslibrary's PAW files with an added f projector. That projector was set by agreement with VASP, so a repeat in VASP isn't wholly independent.", "caveats": ["The learned potential treated Dy as Y. DFT has Dy with its 4f shell in the core, so the edges leave out any 4f levels.", "By our own rule, a cell is partly crystallised if its cations' strongest Bragg peak is over half a perfect crystal's. Glassy ones have 0.15 to 0.4 of it, and some lie between.", "The hybrid's gaps of these glasses can miss those of real films by about 2 eV either way. Silica's is 9.9 eV against a measured 8.9 (Afanas'ev and Stesmans, 2000), and MgO's barriers on GaN are 2.3 eV for holes and 0.1 for electrons, against a measured 1.2 and 2.8 (Supardan and colleagues, 2019)."], "quench_ps": 13.8, "partly_crystallised": true, "strongest_bragg_peak_of_the_cations": 0.573, "barriers_ev": {"electrons": 1.489, "holes": -0.103}, "r2scan_gap_at_one_k_point_ev": 1.213, "largest_force_left_ev_angstrom": 0.264, "structure_from_learned_potential": {"lattice_angstrom": [[9.567, 5.524, 0.0], [-9.567, 5.524, 0.0], [0.0, 0.0, 52.259]], "sites_fractional": [["Ga", 0.017, 0.4939, 0.5382], ["Ga", 0.1511, 0.8225, 0.5385], ["Ga", 0.0117, 0.0194, 0.5383], ["Ga", 0.1684, 0.3346, 0.5321], ["Ga", 0.3451, 0.688, 0.5388], ["Ga", 0.3506, 0.1601, 0.5377], ["Ga", 0.4849, 0.4889, 0.5385], ["Ga", 0.6819, 0.8278, 0.5387], ["Ga", 0.4995, 0.0025, 0.5337], ["Ga", 0.6769, 0.3531, 0.5385], ["Ga", 0.8346, 0.6663, 0.5318], ["Ga", 0.8164, 0.154, 0.5383], ["N", 0.171, 0.6682, 0.5252], ["N", 0.3243, 0.9846, 0.524], ["N", 0.1852, 0.1742, 0.5245], ["N", 0.3308, 0.51, 0.525], ["N", 0.5182, 0.8426, 0.5249], ["N", 0.5041, 0.3351, 0.5249], ["N", 0.6596, 0.6534, 0.5247], ["N", 0.8371, 0.0004, 0.5252], ["N", 0.663, 0.176, 0.5251], ["N", 0.8513, 0.5062, 0.5246], ["N", 0.9965, 0.8418, 0.5248], ["N", 0.992, 0.3182, 0.5244], ["Ga", 0.1674, 0.667, 0.4878], ["Ga", 0.3315, 0.9979, 0.4867], ["Ga", 0.169, 0.1663, 0.4868], ["Ga", 0.3344, 0.5028, 0.4871], ["Ga", 0.5023, 0.8336, 0.4872], ["Ga", 0.5006, 0.3337, 0.4876], ["Ga", 0.6644, 0.6651, 0.4869], ["Ga", 0.8336, 1.0, 0.4878], ["Ga", 0.667, 0.1688, 0.4872], ["Ga", 0.8355, 0.4993, 0.4869], ["Ga", 0.0013, 0.836, 0.4869], ["Ga", 0.9977, 0.3314, 0.4868], ["N", 0.0, 0.5, 0.475], ["N", 0.1667, 0.8333, 0.475], ["N", 0.0, 0.0, 0.475], ["N", 0.1667, 0.3333, 0.475], ["N", 0.3333, 0.6667, 0.475], ["N", 0.3333, 0.1667, 0.475], ["N", 0.5, 0.5, 0.475], ["N", 0.6667, 0.8333, 0.475], ["N", 0.5, 0.0, 0.475], ["N", 0.6667, 0.3333, 0.475], ["N", 0.8333, 0.6667, 0.475], ["N", 0.8333, 0.1667, 0.475], ["Ga", 0.0, 0.5, 0.4375], ["Ga", 0.1667, 0.8333, 0.4375], ["Ga", 0.0, 0.0, 0.4375], ["Ga", 0.1667, 0.3333, 0.4375], ["Ga", 0.3333, 0.6667, 0.4375], ["Ga", 0.3333, 0.1667, 0.4375], ["Ga", 0.5, 0.5, 0.4375], ["Ga", 0.6667, 0.8333, 0.4375], ["Ga", 0.5, 0.0, 0.4375], ["Ga", 0.6667, 0.3333, 0.4375], ["Ga", 0.8333, 0.6667, 0.4375], ["Ga", 0.8333, 0.1667, 0.4375], ["N", 0.1667, 0.6667, 0.4253], ["N", 0.3333, 1.0, 0.4253], ["N", 0.1667, 0.1667, 0.4253], ["N", 0.3333, 0.5, 0.4253], ["N", 0.5, 0.8333, 0.4253], ["N", 0.5, 0.3333, 0.4253], ["N", 0.6667, 0.6667, 0.4253], ["N", 0.8333, 1.0, 0.4253], ["N", 0.6667, 0.1667, 0.4253], ["N", 0.8333, 0.5, 0.4253], ["N", 0.0, 0.8333, 0.4253], ["N", 1.0, 0.3333, 0.4253], ["Ga", 0.1667, 0.6667, 0.3878], ["Ga", 0.3333, 1.0, 0.3878], ["Ga", 0.1667, 0.1667, 0.3878], ["Ga", 0.3333, 0.5, 0.3878], ["Ga", 0.5, 0.8333, 0.3878], ["Ga", 0.5, 0.3333, 0.3878], ["Ga", 0.6667, 0.6667, 0.3878], ["Ga", 0.8333, 1.0, 0.3878], ["Ga", 0.6667, 0.1667, 0.3878], ["Ga", 0.8333, 0.5, 0.3878], ["Ga", 0.0, 0.8333, 0.3878], ["Ga", 1.0, 0.3333, 0.3878], ["N", 0.0, 0.5, 0.3756], ["N", 0.1667, 0.8333, 0.3756], ["N", 0.0, 0.0, 0.3756], ["N", 0.1667, 0.3333, 0.3756], ["N", 0.3333, 0.6667, 0.3756], ["N", 0.3333, 0.1667, 0.3756], ["N", 0.5, 0.5, 0.3756], ["N", 0.6667, 0.8333, 0.3756], ["N", 0.5, 0.0, 0.3756], ["N", 0.6667, 0.3333, 0.3756], ["N", 0.8333, 0.6667, 0.3756], ["N", 0.8333, 0.1667, 0.3756], ["Ga", 0.0, 0.5, 0.3381], ["Ga", 0.1667, 0.8333, 0.3381], ["Ga", 0.0, 0.0, 0.3381], ["Ga", 0.1667, 0.3333, 0.3381], ["Ga", 0.3333, 0.6667, 0.3381], ["Ga", 0.3333, 0.1667, 0.3381], ["Ga", 0.5, 0.5, 0.3381], ["Ga", 0.6667, 0.8333, 0.3381], ["Ga", 0.5, 0.0, 0.3381], ["Ga", 0.6667, 0.3333, 0.3381], ["Ga", 0.8333, 0.6667, 0.3381], ["Ga", 0.8333, 0.1667, 0.3381], ["N", 0.1667, 0.6667, 0.3259], ["N", 0.3333, 1.0, 0.3259], ["N", 0.1667, 0.1667, 0.3259], ["N", 0.3333, 0.5, 0.3259], ["N", 0.5, 0.8333, 0.3259], ["N", 0.5, 0.3333, 0.3259], ["N", 0.6667, 0.6667, 0.3259], ["N", 0.8333, 1.0, 0.3259], ["N", 0.6667, 0.1667, 0.3259], ["N", 0.8333, 0.5, 0.3259], ["N", 0.0, 0.8333, 0.3259], ["N", 1.0, 0.3333, 0.3259], ["H", 0.3333, 1.0, 0.3063], ["H", 0.1667, 0.1667, 0.3063], ["H", 0.3333, 0.5, 0.3063], ["H", 0.5, 0.8333, 0.3063], ["H", 0.6667, 0.6667, 0.3063], ["H", 0.6667, 0.1667, 0.3063], ["H", 0.8333, 0.5, 0.3063], ["H", 0.0, 0.8333, 0.3063], ["H", 1.0, 0.3333, 0.3063], ["Ga", 0.9855, 0.4801, 0.0001], ["Ga", 0.1609, 0.8298, 0.0083], ["Ga", 0.9956, 0.0098, 0.9974], ["Ga", 0.1734, 0.3344, 0.0078], ["Ga", 0.3228, 0.6681, 0.9978], ["Ga", 0.3328, 0.1549, 0.9981], ["Ga", 0.4987, 0.5055, 0.9967], ["Ga", 0.6706, 0.8322, 0.9986], ["Ga", 0.5077, 0.9954, 0.9992], ["Ga", 0.6592, 0.3353, 0.9974], ["Ga", 0.8474, 0.6675, 0.997], ["Ga", 0.8396, 0.19, 0.0025], ["N", 0.1517, 0.6558, 0.0126], ["N", 0.3369, 0.9928, 0.0129], ["N", 0.1702, 0.1643, 0.0117], ["N", 0.3352, 0.5074, 0.0118], ["N", 0.4982, 0.8254, 0.0117], ["N", 0.4914, 0.332, 0.0103], ["N", 0.6739, 0.664, 0.0103], ["N", 0.8312, 0.011, 0.0114], ["N", 0.6632, 0.1721, 0.0121], ["N", 0.8278, 0.495, 0.0117], ["N", 0.9985, 0.8432, 0.0121], ["N", 0.0111, 0.3366, 0.0162], ["Ga", 0.1654, 0.6626, 0.0503], ["Ga", 0.3366, 0.0016, 0.0504], ["Ga", 0.167, 0.1636, 0.05], ["Ga", 0.3368, 0.5036, 0.0499], ["Ga", 0.5004, 0.8324, 0.049], ["Ga", 0.4994, 0.3339, 0.0483], ["Ga", 0.6676, 0.6659, 0.0482], ["Ga", 0.8325, 0.001, 0.049], ["Ga", 0.6656, 0.1679, 0.0495], ["Ga", 0.8318, 0.4994, 0.0491], ["Ga", 0.9963, 0.834, 0.0501], ["Ga", 0.0001, 0.3337, 0.0523], ["N", 0.0, 0.5, 0.0619], ["N", 0.1667, 0.8333, 0.0619], ["N", 0.0, 0.0, 0.0619], ["N", 0.1667, 0.3333, 0.0619], ["N", 0.3333, 0.6667, 0.0619], ["N", 0.3333, 0.1667, 0.0619], ["N", 0.5, 0.5, 0.0619], ["N", 0.6667, 0.8333, 0.0619], ["N", 0.5, 0.0, 0.0619], ["N", 0.6667, 0.3333, 0.0619], ["N", 0.8333, 0.6667, 0.0619], ["N", 0.8333, 0.1667, 0.0619], ["Ga", 0.0, 0.5, 0.0994], ["Ga", 0.1667, 0.8333, 0.0994], ["Ga", 0.0, 0.0, 0.0994], ["Ga", 0.1667, 0.3333, 0.0994], ["Ga", 0.3333, 0.6667, 0.0994], ["Ga", 0.3333, 0.1667, 0.0994], ["Ga", 0.5, 0.5, 0.0994], ["Ga", 0.6667, 0.8333, 0.0994], ["Ga", 0.5, 0.0, 0.0994], ["Ga", 0.6667, 0.3333, 0.0994], ["Ga", 0.8333, 0.6667, 0.0994], ["Ga", 0.8333, 0.1667, 0.0994], ["N", 0.1667, 0.6667, 0.1116], ["N", 0.3333, 1.0, 0.1116], ["N", 0.1667, 0.1667, 0.1116], ["N", 0.3333, 0.5, 0.1116], ["N", 0.5, 0.8333, 0.1116], ["N", 0.5, 0.3333, 0.1116], ["N", 0.6667, 0.6667, 0.1116], ["N", 0.8333, 1.0, 0.1116], ["N", 0.6667, 0.1667, 0.1116], ["N", 0.8333, 0.5, 0.1116], ["N", 0.0, 0.8333, 0.1116], ["N", 1.0, 0.3333, 0.1116], ["Ga", 0.1667, 0.6667, 0.1491], ["Ga", 0.3333, 1.0, 0.1491], ["Ga", 0.1667, 0.1667, 0.1491], ["Ga", 0.3333, 0.5, 0.1491], ["Ga", 0.5, 0.8333, 0.1491], ["Ga", 0.5, 0.3333, 0.1491], ["Ga", 0.6667, 0.6667, 0.1491], ["Ga", 0.8333, 1.0, 0.1491], ["Ga", 0.6667, 0.1667, 0.1491], ["Ga", 0.8333, 0.5, 0.1491], ["Ga", 0.0, 0.8333, 0.1491], ["Ga", 1.0, 0.3333, 0.1491], ["N", 0.0, 0.5, 0.1613], ["N", 0.1667, 0.8333, 0.1613], ["N", 0.0, 0.0, 0.1613], ["N", 0.1667, 0.3333, 0.1613], ["N", 0.3333, 0.6667, 0.1613], ["N", 0.3333, 0.1667, 0.1613], ["N", 0.5, 0.5, 0.1613], ["N", 0.6667, 0.8333, 0.1613], ["N", 0.5, 0.0, 0.1613], ["N", 0.6667, 0.3333, 0.1613], ["N", 0.8333, 0.6667, 0.1613], ["N", 0.8333, 0.1667, 0.1613], ["Ga", 0.0, 0.5, 0.1988], ["Ga", 0.1667, 0.8333, 0.1988], ["Ga", 0.0, 0.0, 0.1988], ["Ga", 0.1667, 0.3333, 0.1988], ["Ga", 0.3333, 0.6667, 0.1988], ["Ga", 0.3333, 0.1667, 0.1988], ["Ga", 0.5, 0.5, 0.1988], ["Ga", 0.6667, 0.8333, 0.1988], ["Ga", 0.5, 0.0, 0.1988], ["Ga", 0.6667, 0.3333, 0.1988], ["Ga", 0.8333, 0.6667, 0.1988], ["Ga", 0.8333, 0.1667, 0.1988], ["N", 0.1667, 0.6667, 0.211], ["N", 0.3333, 1.0, 0.211], ["N", 0.1667, 0.1667, 0.211], ["N", 0.3333, 0.5, 0.211], ["N", 0.5, 0.8333, 0.211], ["N", 0.5, 0.3333, 0.211], ["N", 0.6667, 0.6667, 0.211], ["N", 0.8333, 1.0, 0.211], ["N", 0.6667, 0.1667, 0.211], ["N", 0.8333, 0.5, 0.211], ["N", 0.0, 0.8333, 0.211], ["N", 1.0, 0.3333, 0.211], ["H", 0.3333, 1.0, 0.2306], ["H", 0.1667, 0.1667, 0.2306], ["H", 0.3333, 0.5, 0.2306], ["H", 0.5, 0.8333, 0.2306], ["H", 0.6667, 0.6667, 0.2306], ["H", 0.6667, 0.1667, 0.2306], ["H", 0.8333, 0.5, 0.2306], ["H", 0.0, 0.8333, 0.2306], ["H", 1.0, 0.3333, 0.2306], ["O", 0.5097, 0.0137, 0.6266], ["Sr", 0.1878, 0.1505, 0.9357], ["Sr", 0.958, 0.5599, 0.5971], ["O", 0.1783, 0.3388, 0.7793], ["Sr", 0.4678, 0.1329, 0.819], ["O", 0.5443, 0.826, 0.8629], ["O", 0.871, 0.0137, 0.6259], ["Dy", 0.4114, 0.445, 0.6538], ["O", 0.0867, 0.7872, 0.5718], ["O", 0.5373, 0.9696, 0.7987], ["Sr", 0.4919, 0.7681, 0.9408], ["O", 0.1911, 0.3271, 0.6247], ["O", 0.9259, 0.7135, 0.7975], ["O", 0.4075, 0.1231, 0.5694], ["Sr", 0.0032, 0.5441, 0.7904], ["O", 0.8519, 0.3373, 0.6238], ["O", 0.2509, 0.6521, 0.7925], ["O", 0.135, 0.8038, 0.7366], ["O", 0.6948, 0.8336, 0.9644], ["Dy", 0.9844, 0.2017, 0.7593], ["Sr", 0.4156, 0.7803, 0.6565], ["O", 0.6117, 0.2111, 0.6775], ["O", 0.9946, 0.0463, 0.9635], ["O", 0.3892, 0.1084, 0.7391], ["Sr", 0.3411, 0.3781, 0.815], ["O", 0.8836, 0.0333, 0.7855], ["Dy", 0.3095, 0.2342, 0.7566], ["O", 0.5483, 0.0019, 0.9651], ["O", 0.269, 0.9418, 0.8405], ["Sr", 0.6307, 0.5604, 0.5972], ["O", 0.7391, 0.5731, 0.9147], ["Sr", 0.7415, 0.4477, 0.6567], ["O", 0.9975, 0.2205, 0.6771], ["O", 0.7841, 0.1349, 0.735], ["Sr", 0.2955, 0.223, 0.5958], ["O", 0.9332, 0.6762, 0.9656], ["Sr", 0.775, 0.097, 0.8223], ["O", 0.7122, 0.2035, 0.9192], ["O", 0.7175, 0.4296, 0.5713], ["Sr", 0.281, 0.0134, 0.883], ["O", 0.0675, 0.4602, 0.5704], ["O", 0.4148, 0.9433, 0.9131], ["O", 0.2882, 0.1562, 0.7954], ["Sr", 0.74, 0.7786, 0.656], ["O", 0.1046, 0.9304, 0.9167], ["Dy", 0.1868, 0.3399, 0.7047], ["O", 0.6063, 0.5452, 0.6747], ["Sr", 0.0373, 0.956, 0.8147], ["O", 0.4855, 0.5312, 0.7812], ["Sr", 0.7281, 0.3784, 0.854], ["Sr", 0.8519, 0.4471, 0.9382], ["Sr", 0.0706, 0.4466, 0.6523], ["O", 0.2878, 0.5232, 0.6774], ["O", 0.8509, 0.6696, 0.6252], ["O", 0.2843, 0.2276, 0.6742], ["Sr", 0.3799, 0.8009, 0.8296], ["Sr", 0.6504, 0.8871, 0.7649], ["O", 0.1039, 0.1425, 0.7328], ["Dy", 0.6066, 0.005, 0.8879], ["Sr", 0.6235, 0.8939, 0.5979], ["O", 0.6331, 0.3482, 0.9618], ["Sr", 0.3223, 0.8892, 0.7678], ["O", 0.8943, 0.3278, 0.9739], ["O", 0.0557, 0.0919, 0.5712], ["O", 0.7254, 0.9184, 0.9105], ["O", 0.5494, 0.3832, 0.8309], ["O", 0.4202, 0.4501, 0.5717], ["Sr", 0.8628, 0.8107, 0.9349], ["Sr", 0.7514, 0.1258, 0.6538], ["Sr", 0.6063, 0.5586, 0.7217], ["Sr", 0.5371, 0.0315, 0.7122], ["O", 0.5074, 0.653, 0.6269], ["O", 0.3151, 0.9171, 0.6789], ["O", 0.6413, 0.9151, 0.6778], ["Sr", 0.9206, 0.7619, 0.7527], ["Sr", 0.1925, 0.9998, 0.7087], ["Dy", 0.5508, 0.4425, 0.9338], ["O", 0.7464, 0.7961, 0.7335], ["Dy", 0.3168, 0.5517, 0.7622], ["O", 0.1858, 0.6714, 0.6259], ["Dy", 0.4154, 0.119, 0.6542], ["O", 0.7262, 0.7933, 0.5716], ["O", 0.8935, 0.9829, 0.8454], ["Sr", 0.1977, 0.67, 0.7113], ["O", 0.5012, 0.3237, 0.6286], ["Sr", 0.7965, 0.0766, 0.9468], ["O", 0.0932, 0.4325, 0.7329], ["O", 0.3618, 0.4182, 0.7314], ["Dy", 0.5123, 0.1339, 0.9382], ["Sr", 0.8516, 0.3823, 0.7192], ["O", 0.8274, 0.3611, 0.8152], ["O", 0.3154, 0.0924, 0.9649], ["Sr", 0.2947, 0.8892, 0.5979], ["Sr", 0.6892, 0.5069, 0.7923], ["O", 0.1977, 0.0166, 0.6277], ["Sr", 0.9672, 0.2271, 0.5957], ["O", 0.622, 0.1379, 0.8568], ["O", 0.9709, 0.5469, 0.6814], ["Sr", 0.8483, 0.9934, 0.7063], ["O", 0.4659, 0.5176, 0.9623], ["O", 0.7503, 0.1129, 0.5718], ["O", 0.4091, 0.7691, 0.741], ["O", 0.3899, 0.7637, 0.5718], ["Sr", 0.1987, 0.8368, 0.9467], ["Sr", 0.74, 0.8051, 0.8702], ["Sr", 0.9541, 0.8835, 0.5966], ["Sr", 0.0703, 0.7747, 0.6555], ["O", 0.9868, 0.9249, 0.6758], ["O", 0.4169, 0.2449, 0.9154], ["Sr", 0.2912, 0.5528, 0.5971], ["Dy", 0.079, 0.1122, 0.6512], ["O", 0.2835, 0.6883, 0.9648], ["Sr", 0.6295, 0.2219, 0.5967], ["O", 0.7787, 0.5082, 0.7474]]}, "structure_after_r2scan": {"lattice_angstrom": [[9.567, 5.524, 0.0], [-9.567, 5.524, 0.0], [0.0, 0.0, 52.259]], "sites_fractional": [["Ga", 0.0122, 0.4934, 0.5385], ["Ga", 0.148, 0.8225, 0.5387], ["Ga", 0.007, 0.0191, 0.5383], ["Ga", 0.1667, 0.3336, 0.5331], ["Ga", 0.3406, 0.6867, 0.5389], ["Ga", 0.3458, 0.1598, 0.5383], ["Ga", 0.4813, 0.4886, 0.5387], ["Ga", 0.6774, 0.8267, 0.539], ["Ga", 0.4994, 0.0006, 0.5337], ["Ga", 0.6728, 0.3529, 0.5386], ["Ga", 0.8336, 0.6663, 0.533], ["Ga", 0.8126, 0.1536, 0.5385], ["N", 0.167, 0.6675, 0.5252], ["N", 0.3243, 0.9853, 0.5246], ["N", 0.1816, 0.1729, 0.5246], ["N", 0.3277, 0.5096, 0.5248], ["N", 0.5144, 0.8399, 0.5249], ["N", 0.4999, 0.3342, 0.5249], ["N", 0.6584, 0.6532, 0.525], ["N", 0.8325, 0.9995, 0.5251], ["N", 0.6604, 0.176, 0.5248], ["N", 0.8479, 0.5055, 0.5247], ["N", 0.9941, 0.8423, 0.5246], ["N", 0.9906, 0.3183, 0.5248], ["Ga", 0.167, 0.6669, 0.4881], ["Ga", 0.3312, 0.9978, 0.4873], ["Ga", 0.169, 0.1666, 0.4872], ["Ga", 0.3337, 0.5026, 0.4874], ["Ga", 0.5022, 0.8334, 0.4874], ["Ga", 0.5, 0.3335, 0.4879], ["Ga", 0.6644, 0.6648, 0.4874], ["Ga", 0.8331, 0.9998, 0.488], ["Ga", 0.6667, 0.169, 0.4873], ["Ga", 0.8355, 0.4997, 0.4872], ["Ga", 0.0004, 0.8357, 0.4872], ["Ga", 0.9976, 0.3311, 0.4873], ["N", 0.0, 0.5, 0.475], ["N", 0.1667, 0.8333, 0.475], ["N", 0.0, 0.0, 0.475], ["N", 0.1667, 0.3333, 0.475], ["N", 0.3333, 0.6667, 0.475], ["N", 0.3333, 0.1667, 0.475], ["N", 0.5, 0.5, 0.475], ["N", 0.6667, 0.8333, 0.475], ["N", 0.5, 0.0, 0.475], ["N", 0.6667, 0.3333, 0.475], ["N", 0.8333, 0.6667, 0.475], ["N", 0.8333, 0.1667, 0.475], ["Ga", 0.0, 0.5, 0.4375], ["Ga", 0.1667, 0.8333, 0.4375], ["Ga", 0.0, 0.0, 0.4375], ["Ga", 0.1667, 0.3333, 0.4375], ["Ga", 0.3333, 0.6667, 0.4375], ["Ga", 0.3333, 0.1667, 0.4375], ["Ga", 0.5, 0.5, 0.4375], ["Ga", 0.6667, 0.8333, 0.4375], ["Ga", 0.5, 0.0, 0.4375], ["Ga", 0.6667, 0.3333, 0.4375], ["Ga", 0.8333, 0.6667, 0.4375], ["Ga", 0.8333, 0.1667, 0.4375], ["N", 0.1667, 0.6667, 0.4253], ["N", 0.3333, 1.0, 0.4253], ["N", 0.1667, 0.1667, 0.4253], ["N", 0.3333, 0.5, 0.4253], ["N", 0.5, 0.8333, 0.4253], ["N", 0.5, 0.3333, 0.4253], ["N", 0.6667, 0.6667, 0.4253], ["N", 0.8333, 1.0, 0.4253], ["N", 0.6667, 0.1667, 0.4253], ["N", 0.8333, 0.5, 0.4253], ["N", 0.0, 0.8333, 0.4253], ["N", 1.0, 0.3333, 0.4253], ["Ga", 0.1667, 0.6667, 0.3878], ["Ga", 0.3333, 1.0, 0.3878], ["Ga", 0.1667, 0.1667, 0.3878], ["Ga", 0.3333, 0.5, 0.3878], ["Ga", 0.5, 0.8333, 0.3878], ["Ga", 0.5, 0.3333, 0.3878], ["Ga", 0.6667, 0.6667, 0.3878], ["Ga", 0.8333, 1.0, 0.3878], ["Ga", 0.6667, 0.1667, 0.3878], ["Ga", 0.8333, 0.5, 0.3878], ["Ga", 0.0, 0.8333, 0.3878], ["Ga", 1.0, 0.3333, 0.3878], ["N", 0.0, 0.5, 0.3756], ["N", 0.1667, 0.8333, 0.3756], ["N", 0.0, 0.0, 0.3756], ["N", 0.1667, 0.3333, 0.3756], ["N", 0.3333, 0.6667, 0.3756], ["N", 0.3333, 0.1667, 0.3756], ["N", 0.5, 0.5, 0.3756], ["N", 0.6667, 0.8333, 0.3756], ["N", 0.5, 0.0, 0.3756], ["N", 0.6667, 0.3333, 0.3756], ["N", 0.8333, 0.6667, 0.3756], ["N", 0.8333, 0.1667, 0.3756], ["Ga", 0.0, 0.5, 0.3381], ["Ga", 0.1667, 0.8333, 0.3381], ["Ga", 0.0, 0.0, 0.3381], ["Ga", 0.1667, 0.3333, 0.3381], ["Ga", 0.3333, 0.6667, 0.3381], ["Ga", 0.3333, 0.1667, 0.3381], ["Ga", 0.5, 0.5, 0.3381], ["Ga", 0.6667, 0.8333, 0.3381], ["Ga", 0.5, 0.0, 0.3381], ["Ga", 0.6667, 0.3333, 0.3381], ["Ga", 0.8333, 0.6667, 0.3381], ["Ga", 0.8333, 0.1667, 0.3381], ["N", 0.1667, 0.6667, 0.3259], ["N", 0.3333, 1.0, 0.3259], ["N", 0.1667, 0.1667, 0.3259], ["N", 0.3333, 0.5, 0.3259], ["N", 0.5, 0.8333, 0.3259], ["N", 0.5, 0.3333, 0.3259], ["N", 0.6667, 0.6667, 0.3259], ["N", 0.8333, 1.0, 0.3259], ["N", 0.6667, 0.1667, 0.3259], ["N", 0.8333, 0.5, 0.3259], ["N", 0.0, 0.8333, 0.3259], ["N", 1.0, 0.3333, 0.3259], ["H", 0.3333, 1.0, 0.3063], ["H", 0.1667, 0.1667, 0.3063], ["H", 0.3333, 0.5, 0.3063], ["H", 0.5, 0.8333, 0.3063], ["H", 0.6667, 0.6667, 0.3063], ["H", 0.6667, 0.1667, 0.3063], ["H", 0.8333, 0.5, 0.3063], ["H", 0.0, 0.8333, 0.3063], ["H", 1.0, 0.3333, 0.3063], ["Ga", 0.988, 0.4811, 0.9995], ["Ga", 0.1617, 0.8293, 0.0073], ["Ga", 0.998, 0.01, 0.9968], ["Ga", 0.1741, 0.3342, 0.0072], ["Ga", 0.3254, 0.6673, 0.9977], ["Ga", 0.3349, 0.1543, 0.9976], ["Ga", 0.4995, 0.5048, 0.997], ["Ga", 0.673, 0.8317, 0.9984], ["Ga", 0.5105, 0.9956, 0.999], ["Ga", 0.6613, 0.3349, 0.9974], ["Ga", 0.849, 0.6668, 0.997], ["Ga", 0.8414, 0.1899, 0.0019], ["N", 0.1542, 0.6566, 0.0123], ["N", 0.3383, 0.9921, 0.0126], ["N", 0.1722, 0.1646, 0.0114], ["N", 0.3362, 0.5066, 0.012], ["N", 0.5008, 0.8256, 0.0116], ["N", 0.4933, 0.3313, 0.0103], ["N", 0.6754, 0.6634, 0.0105], ["N", 0.8339, 0.0114, 0.0111], ["N", 0.6657, 0.1723, 0.0122], ["N", 0.83, 0.4945, 0.0117], ["N", 0.9999, 0.8432, 0.012], ["N", 0.012, 0.3368, 0.016], ["Ga", 0.1653, 0.6629, 0.05], ["Ga", 0.3364, 0.0011, 0.05], ["Ga", 0.1672, 0.1638, 0.0497], ["Ga", 0.3365, 0.5035, 0.0498], ["Ga", 0.5007, 0.8324, 0.0488], ["Ga", 0.4995, 0.3338, 0.0482], ["Ga", 0.668, 0.6659, 0.0482], ["Ga", 0.8328, 0.0013, 0.0487], ["Ga", 0.6658, 0.168, 0.0494], ["Ga", 0.8319, 0.4992, 0.049], ["Ga", 0.9967, 0.8342, 0.0498], ["Ga", 0.0002, 0.3337, 0.052], ["N", 0.0, 0.5, 0.0619], ["N", 0.1667, 0.8333, 0.0619], ["N", 0.0, 0.0, 0.0619], ["N", 0.1667, 0.3333, 0.0619], ["N", 0.3333, 0.6667, 0.0619], ["N", 0.3333, 0.1667, 0.0619], ["N", 0.5, 0.5, 0.0619], ["N", 0.6667, 0.8333, 0.0619], ["N", 0.5, 0.0, 0.0619], ["N", 0.6667, 0.3333, 0.0619], ["N", 0.8333, 0.6667, 0.0619], ["N", 0.8333, 0.1667, 0.0619], ["Ga", 0.0, 0.5, 0.0994], ["Ga", 0.1667, 0.8333, 0.0994], ["Ga", 0.0, 0.0, 0.0994], ["Ga", 0.1667, 0.3333, 0.0994], ["Ga", 0.3333, 0.6667, 0.0994], ["Ga", 0.3333, 0.1667, 0.0994], ["Ga", 0.5, 0.5, 0.0994], ["Ga", 0.6667, 0.8333, 0.0994], ["Ga", 0.5, 0.0, 0.0994], ["Ga", 0.6667, 0.3333, 0.0994], ["Ga", 0.8333, 0.6667, 0.0994], ["Ga", 0.8333, 0.1667, 0.0994], ["N", 0.1667, 0.6667, 0.1116], ["N", 0.3333, 1.0, 0.1116], ["N", 0.1667, 0.1667, 0.1116], ["N", 0.3333, 0.5, 0.1116], ["N", 0.5, 0.8333, 0.1116], ["N", 0.5, 0.3333, 0.1116], ["N", 0.6667, 0.6667, 0.1116], ["N", 0.8333, 1.0, 0.1116], ["N", 0.6667, 0.1667, 0.1116], ["N", 0.8333, 0.5, 0.1116], ["N", 0.0, 0.8333, 0.1116], ["N", 1.0, 0.3333, 0.1116], ["Ga", 0.1667, 0.6667, 0.1491], ["Ga", 0.3333, 1.0, 0.1491], ["Ga", 0.1667, 0.1667, 0.1491], ["Ga", 0.3333, 0.5, 0.1491], ["Ga", 0.5, 0.8333, 0.1491], ["Ga", 0.5, 0.3333, 0.1491], ["Ga", 0.6667, 0.6667, 0.1491], ["Ga", 0.8333, 1.0, 0.1491], ["Ga", 0.6667, 0.1667, 0.1491], ["Ga", 0.8333, 0.5, 0.1491], ["Ga", 0.0, 0.8333, 0.1491], ["Ga", 1.0, 0.3333, 0.1491], ["N", 0.0, 0.5, 0.1613], ["N", 0.1667, 0.8333, 0.1613], ["N", 0.0, 0.0, 0.1613], ["N", 0.1667, 0.3333, 0.1613], ["N", 0.3333, 0.6667, 0.1613], ["N", 0.3333, 0.1667, 0.1613], ["N", 0.5, 0.5, 0.1613], ["N", 0.6667, 0.8333, 0.1613], ["N", 0.5, 0.0, 0.1613], ["N", 0.6667, 0.3333, 0.1613], ["N", 0.8333, 0.6667, 0.1613], ["N", 0.8333, 0.1667, 0.1613], ["Ga", 0.0, 0.5, 0.1988], ["Ga", 0.1667, 0.8333, 0.1988], ["Ga", 0.0, 0.0, 0.1988], ["Ga", 0.1667, 0.3333, 0.1988], ["Ga", 0.3333, 0.6667, 0.1988], ["Ga", 0.3333, 0.1667, 0.1988], ["Ga", 0.5, 0.5, 0.1988], ["Ga", 0.6667, 0.8333, 0.1988], ["Ga", 0.5, 0.0, 0.1988], ["Ga", 0.6667, 0.3333, 0.1988], ["Ga", 0.8333, 0.6667, 0.1988], ["Ga", 0.8333, 0.1667, 0.1988], ["N", 0.1667, 0.6667, 0.211], ["N", 0.3333, 1.0, 0.211], ["N", 0.1667, 0.1667, 0.211], ["N", 0.3333, 0.5, 0.211], ["N", 0.5, 0.8333, 0.211], ["N", 0.5, 0.3333, 0.211], ["N", 0.6667, 0.6667, 0.211], ["N", 0.8333, 1.0, 0.211], ["N", 0.6667, 0.1667, 0.211], ["N", 0.8333, 0.5, 0.211], ["N", 0.0, 0.8333, 0.211], ["N", 1.0, 0.3333, 0.211], ["H", 0.3333, 1.0, 0.2306], ["H", 0.1667, 0.1667, 0.2306], ["H", 0.3333, 0.5, 0.2306], ["H", 0.5, 0.8333, 0.2306], ["H", 0.6667, 0.6667, 0.2306], ["H", 0.6667, 0.1667, 0.2306], ["H", 0.8333, 0.5, 0.2306], ["H", 0.0, 0.8333, 0.2306], ["H", 1.0, 0.3333, 0.2306], ["O", 0.4886, 0.0128, 0.6273], ["Sr", 0.1937, 0.1445, 0.9337], ["Sr", 0.9409, 0.5584, 0.5979], ["O", 0.128, 0.3365, 0.7826], ["Sr", 0.4096, 0.1066, 0.8191], ["O", 0.5151, 0.7971, 0.8678], ["O", 0.8507, 0.0115, 0.6258], ["Dy", 0.3879, 0.4419, 0.6546], ["O", 0.0719, 0.7837, 0.5713], ["O", 0.5101, 0.9727, 0.799], ["Sr", 0.4976, 0.7639, 0.9402], ["O", 0.1696, 0.3261, 0.6252], ["O", 0.8733, 0.7026, 0.8003], ["O", 0.3886, 0.1246, 0.5708], ["Sr", 0.9904, 0.5705, 0.8075], ["O", 0.8307, 0.3345, 0.6242], ["O", 0.2298, 0.6454, 0.7952], ["O", 0.1008, 0.7951, 0.7372], ["O", 0.7011, 0.8309, 0.9645], ["Dy", 0.9552, 0.2045, 0.7587], ["Sr", 0.3936, 0.778, 0.6579], ["O", 0.586, 0.2083, 0.6777], ["O", 0.0014, 0.0475, 0.9629], ["O", 0.3565, 0.1034, 0.7417], ["Sr", 0.2864, 0.3518, 0.8173], ["O", 0.8434, 0.0417, 0.7861], ["Dy", 0.2851, 0.2367, 0.7591], ["O", 0.5553, 0.0028, 0.9653], ["O", 0.2361, 0.8927, 0.84], ["Sr", 0.6123, 0.558, 0.5985], ["O", 0.7427, 0.5666, 0.9149], ["Sr", 0.7176, 0.4446, 0.6577], ["O", 0.9722, 0.2147, 0.6771], ["O", 0.7513, 0.1319, 0.7347], ["Sr", 0.2763, 0.2233, 0.5968], ["O", 0.9374, 0.6737, 0.9661], ["Sr", 0.7423, 0.1139, 0.8213], ["O", 0.7166, 0.2014, 0.9183], ["O", 0.7054, 0.4304, 0.5711], ["Sr", 0.286, 0.9876, 0.8803], ["O", 0.0528, 0.4598, 0.5712], ["O", 0.4204, 0.9357, 0.9146], ["O", 0.2264, 0.1326, 0.7969], ["Sr", 0.7184, 0.7748, 0.6565], ["O", 0.1111, 0.9246, 0.9161], ["Dy", 0.1606, 0.3352, 0.7053], ["O", 0.5831, 0.5428, 0.6752], ["Sr", 0.9715, 0.9578, 0.812], ["O", 0.4247, 0.4641, 0.7812], ["Sr", 0.6552, 0.3484, 0.861], ["Sr", 0.8565, 0.4446, 0.9372], ["Sr", 0.0482, 0.4432, 0.6532], ["O", 0.2651, 0.5187, 0.6776], ["O", 0.8325, 0.6687, 0.6255], ["O", 0.2624, 0.2236, 0.6741], ["Sr", 0.379, 0.7932, 0.8301], ["Sr", 0.6211, 0.8997, 0.7635], ["O", 0.0775, 0.1433, 0.7342], ["Dy", 0.6017, 0.9917, 0.8878], ["Sr", 0.6086, 0.8931, 0.5986], ["O", 0.6388, 0.3466, 0.9618], ["Sr", 0.2839, 0.8738, 0.7693], ["O", 0.8986, 0.3273, 0.9733], ["O", 0.0412, 0.0943, 0.5709], ["O", 0.7234, 0.9078, 0.911], ["O", 0.4903, 0.3497, 0.8337], ["O", 0.406, 0.4484, 0.5713], ["Sr", 0.8686, 0.8073, 0.9343], ["Sr", 0.7274, 0.1228, 0.655], ["Sr", 0.5717, 0.5556, 0.7224], ["Sr", 0.5076, 0.0406, 0.7133], ["O", 0.4871, 0.6495, 0.6274], ["O", 0.2919, 0.9186, 0.68], ["O", 0.6203, 0.9092, 0.6779], ["Sr", 0.881, 0.737, 0.7543], ["Sr", 0.1613, 0.9957, 0.7109], ["Dy", 0.556, 0.4416, 0.935], ["O", 0.7202, 0.7941, 0.7357], ["Dy", 0.2762, 0.5346, 0.7638], ["O", 0.1665, 0.6697, 0.6263], ["Dy", 0.389, 0.117, 0.655], ["O", 0.713, 0.7925, 0.5722], ["O", 0.8384, 0.991, 0.8462], ["Sr", 0.1732, 0.6663, 0.7124], ["O", 0.4813, 0.3231, 0.6288], ["Sr", 0.7997, 0.0728, 0.946], ["O", 0.0682, 0.4257, 0.7327], ["O", 0.3293, 0.4139, 0.7322], ["Dy", 0.5183, 0.1324, 0.9376], ["Sr", 0.8255, 0.3842, 0.7206], ["O", 0.788, 0.3667, 0.8232], ["O", 0.3214, 0.0924, 0.9644], ["Sr", 0.2772, 0.8889, 0.5989], ["Sr", 0.647, 0.4738, 0.7946], ["O", 0.1747, 0.0131, 0.6277], ["Sr", 0.9474, 0.2259, 0.5967], ["O", 0.5457, 0.1013, 0.86], ["O", 0.9474, 0.5447, 0.6816], ["Sr", 0.8217, 0.9878, 0.7072], ["O", 0.4669, 0.5166, 0.9628], ["O", 0.7338, 0.1098, 0.5712], ["O", 0.3731, 0.7563, 0.7431], ["O", 0.3777, 0.7638, 0.5717], ["Sr", 0.2083, 0.8346, 0.9455], ["Sr", 0.723, 0.7937, 0.8698], ["Sr", 0.9411, 0.8858, 0.5977], ["Sr", 0.049, 0.7736, 0.6566], ["O", 0.9625, 0.9223, 0.6763], ["O", 0.4295, 0.2491, 0.9155], ["Sr", 0.2742, 0.5537, 0.5982], ["Dy", 0.0558, 0.1099, 0.652], ["O", 0.2874, 0.6834, 0.9646], ["Sr", 0.6092, 0.2223, 0.5979], ["O", 0.7291, 0.4917, 0.7477]]}, "definitions": "The barrier for holes is the channel's valence edge less the insulator's, and that for electrons is the insulator's conduction edge less the channel's. By our own rule, the glass's valence edge passes over one filled level for every 20 anions, which in oxides usually puts it 0.2 to 0.7 eV under the highest, and with nitrogen can put it further. Its conduction edge passes over up to as many empty levels that are spread over fewer than ten atoms.", "run_times": ["r²SCAN and HSE06 on the channel's crystal in our DFT code (4 atoms): 11 s on 16 vCPUs (Intel Xeon).", "melt, quench and vibrations of the glass with PET-MAD, 6 runs (105 atoms): 1,818 to 2,003 s each on 4 vCPUs (AMD EPYC).", "r²SCAN relaxation of the glass in our DFT code, 6 runs (105 atoms): 245 to 2,579 s each on 16 vCPUs (Intel Xeon).", "levels of the glass in our DFT code, once with HSE06 and twice with dielectric-dependent PBE0, 6 runs (105 atoms): 452 to 1,452 s each on 16 vCPUs (Intel Xeon).", "melt and quench of the insulator on the channel with PET-MAD, 10 runs (282 atoms): 1,209 to 2,496 s each on 16 vCPUs (AMD EPYC).", "r²SCAN relaxation of the stack in our DFT code, 10 runs (372 atoms): 518 to 2,574 s each on 16 vCPUs (Intel Xeon)."]}